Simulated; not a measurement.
{"material": "amorphous SiO₂/largely crystalline HfO₂ with an oxide layer of 75% Sc and 25% Nb", "family": "dipole layers between amorphous silica and largely crystalline hafnia", "design": {"dopant": "Sc", "codopant": "Nb", "share": 25}, "added_cations_1e14_per_cm2": {"Nb": 1.81, "Sc": 5.44}, "method": "Learned potentials made this structure. NEP89 quenched the two films, and PET-MAD relaxed them, and then, with every mass set to 25 u, melted the middle of the stack at 5000 K, held it at 3200 K for 4.5 ps, cooled it to 1400 K in 9 ps and then to 100 K, and relaxed it. r²SCAN at 500 eV (PAW, Γ point, dipole correction) then relaxed it for up to 12 steps, towards 0.12 eV/Å. Atoms tagged 0 stayed where the potentials put them, and those tagged 2 moved as one body. The undoped stacks' and crystalline oxides' values were calculated beforehand in the DFT code, with the same PAW files. A threshold shift is the vacuum step of a blank, which is the same stack with a layer of HfO₂, less this stack's.", "check_against_measurements": "This method missed its check: for six elements, differences between mean shifts were 0.32 V off, where 0.25 was allowed and predicting no change gives 0.44. That supports a large change's direction, and not its size. The other quantities are unchecked. No measured shift was compared for Nb. Measured with Sc alone, in other stacks: −0.05 V for a whole film of its oxide, with fixed charge taken out (Adachi et al., ECS Transactions 11(4), 157, 2007).", "limits": "There is no silicon channel, gate metal or fixed charge, and the layer was put at the interface by hand. The potentials have no explicit long-range electrostatics. PET-MAD's energies favour large dipoles more than r²SCAN's do, so it probably exaggerates differences between layers. The slab's free faces can set its gap. The melt's height is fixed by an assumed volume for each oxide, which the added thickness mostly repeats.", "note": "This is one small glass. Its step scatters from glass to glass by 0.6 to 1.2 V, depending on the layer, so only the mean of many is a prediction. A state's shares are as the DFT code divides it among the atoms, and another division would give other shares.", "zero_of_the_shifts": "The blank only adds HfO₂ to HfO₂, which should shift nothing, yet its vacuum step lies 0.26 ± 0.05 V from that of the stack with no layer, for an unknown cause. So the zero of these shifts is unsure by about that much, and those from the blank were mostly more negative than the measured ones. This layer's mean shift is negative from the blank and positive from the stack with no layer, so the calculation doesn't show which way it moves a threshold.", "threshold_shift_of_all_cells_V": {"mean": -0.209, "standard_error": 0.058, "cells": 128, "mean_from_the_stack_with_no_layer": 0.055}, "r2SCAN": {"vacuum_step_hafnia_less_silica_eV": -1.552, "slab_gap_eV": 4.028, "highest_filled_state_shares": {"O": 0.95, "Si": 0.0, "Hf": 0.05, "Sc": 0.0, "Nb": 0.0}, "lowest_empty_state_shares": {"O": 0.31, "Si": 0.0, "Hf": 0.06, "Sc": 0.11, "Nb": 0.52}, "threshold_shift_V": -0.376, "largest_force_left_eV_per_angstrom": 0.106, "dopants": {"Nb": {"effective_coordination_number": 4.34, "oxygen_bond_angstrom": 1.888, "share_of_its_oxygens_on_Si": 0.0, "share_of_its_oxygens_on_Hf": 0.8}, "Sc": {"effective_coordination_number": 4.91, "oxygen_bond_angstrom": 2.073, "share_of_its_oxygens_on_Si": 0.57, "share_of_its_oxygens_on_Hf": 0.68}}, "Si_O_Si_bridges": 39, "oxygens_on_one_Si": 18, "O_O_bonds": 0}, "structure_from_the_learned_potentials": {"cell_angstrom": [10.5, 10.5, 29.0], "elements": "O O O O Si O O Si Si Si O O Si O O O O Si Si O O O O O Si Si O Si O O O O O Si Si Si O Si Si Si Si O O O O O O Si O O O O O O O O O O Si Si Si O O Si O O Si O O O Si O O O O O Hf O O Hf O O O O Hf O O O O O O O Hf O Hf O Hf O O Hf O O Hf Hf Hf Hf O Hf Hf O O Hf O O Hf O O O O O O Hf Hf O Hf O O O O O Hf Hf Hf O O Hf O Hf O O Hf O O O O O Sc O Nb Nb Sc O O Sc O O O O O O O O Sc Sc Sc O", "tags": "1011010000011000100100010110010101111111100011011001010111101110100100012111122221221221111122111222111211122112121221212111211212122222122112221111111111111111111111", "positions_angstrom": [[3.641, 7.247, 12.002], [8.428, 9.501, 7.449], [1.238, 2.522, 9.608], [0.596, 0.497, 13.248], [6.46, 1.243, 5.972], [8.527, 7.784, 12.008], [7.334, 5.438, 5.69], [0.918, 10.482, 6.487], [5.293, 10.36, 8.217], [8.407, 6.592, 6.148], [3.147, 2.494, 6.056], [7.483, 5.63, 14.726], [7.088, 7.944, 11.294], [2.041, 4.934, 6.026], [6.105, 4.55, 7.939], [6.341, 0.931, 7.565], [5.141, 10.375, 9.817], [0.314, 2.493, 8.299], [7.405, 8.448, 8.145], [1.907, 10.354, 10.057], [0.814, 1.424, 7.209], [8.409, 8.034, 5.317], [5.873, 8.886, 7.756], [4.58, 5.454, 9.94], [0.693, 5.272, 6.894], [5.157, 10.284, 11.437], [5.517, 1.253, 12.004], [3.574, 0.929, 6.101], [9.287, 2.164, 8.692], [5.256, 2.92, 9.967], [3.861, 0.274, 7.576], [3.737, 9.856, 12.082], [2.281, 0.068, 5.589], [1.396, 9.143, 9.217], [10.276, 1.553, 14.218], [0.011, 4.682, 11.736], [4.146, 4.802, 12.377], [0.972, 6.86, 9.574], [9.137, 2.037, 10.318], [8.265, 5.683, 16.159], [2.927, 8.557, 12.654], [7.872, 6.982, 7.64], [10.147, 10.115, 5.538], [5.003, 0.852, 5.303], [6.284, 9.223, 11.911], [0.044, 8.273, 9.817], [0.218, 3.897, 7.558], [6.217, 2.468, 11.203], [1.327, 8.622, 12.39], [9.927, 5.966, 6.122], [1.153, 6.205, 8.121], [6.153, 6.635, 11.587], [7.592, 0.254, 5.312], [2.901, 8.77, 14.31], [3.555, 4.084, 8.066], [7.569, 1.888, 10.56], [2.331, 7.805, 9.535], [6.652, 3.636, 12.23], [2.957, 3.813, 12.862], [6.264, 4.364, 6.308], [4.622, 6.047, 11.452], [9.899, 0.735, 10.923], [0.414, 5.795, 10.636], [4.898, 4.13, 8.98], [9.744, 3.413, 11.077], [6.743, 2.852, 5.858], [3.355, 4.049, 6.441], [1.418, 4.511, 12.597], [0.94, 9.397, 7.691], [4.732, 4.597, 5.752], [8.635, 9.6, 5.84], [7.417, 8.343, 9.756], [4.577, 9.498, 21.882], [3.062, 9.37, 17.838], [2.013, 0.434, 15.645], [5.579, 6.402, 18.745], [10.367, 4.033, 17.68], [7.346, 0.751, 23.642], [2.048, 9.496, 21.676], [0.806, 2.498, 23.264], [7.346, 7.754, 23.653], [3.429, 2.799, 17.893], [7.346, 4.246, 23.648], [4.902, 4.252, 23.69], [2.409, 2.469, 15.977], [4.902, 7.746, 23.693], [4.581, 2.5, 21.877], [0.722, 0.54, 19.245], [8.25, 0.788, 20.108], [8.606, 4.252, 20.044], [3.26, 4.23, 20.068], [2.894, 2.412, 12.136], [6.051, 2.498, 23.271], [9.824, 9.497, 21.885], [4.414, 4.609, 18.469], [9.546, 9.06, 13.854], [7.566, 2.557, 19.493], [4.904, 0.75, 23.693], [7.297, 6.006, 21.693], [6.049, 9.498, 23.274], [1.522, 4.41, 16.533], [7.845, 5.211, 17.629], [10.025, 0.664, 17.544], [0.801, 5.998, 23.267], [2.099, 2.394, 19.426], [2.065, 9.585, 19.594], [0.995, 2.221, 17.517], [3.463, 7.748, 22.162], [6.045, 5.999, 23.274], [9.053, 2.259, 13.456], [9.027, 2.422, 18.008], [8.71, 7.75, 22.175], [0.89, 4.094, 19.445], [7.296, 9.5, 21.689], [7.316, 5.758, 19.544], [4.58, 6.0, 21.874], [10.158, 4.252, 23.695], [3.104, 6.174, 18.118], [2.099, 7.751, 23.64], [0.394, 9.107, 16.784], [9.826, 6.002, 21.881], [1.666, 6.115, 19.518], [9.773, 7.922, 17.928], [3.207, 0.77, 20.068], [3.466, 4.249, 22.159], [5.226, 4.189, 16.636], [6.074, 4.035, 19.535], [2.052, 2.501, 21.676], [8.316, 7.599, 19.717], [2.099, 4.245, 23.633], [0.816, 9.29, 14.768], [3.468, 0.748, 22.159], [8.714, 4.25, 22.174], [10.159, 0.75, 23.693], [9.828, 2.502, 21.881], [0.804, 9.496, 23.266], [3.23, 7.809, 20.04], [8.716, 0.749, 22.171], [2.099, 0.746, 23.63], [9.836, 0.691, 15.534], [7.918, 3.842, 13.684], [2.05, 6.005, 21.68], [10.157, 7.746, 23.697], [7.301, 2.504, 21.687], [7.079, 2.739, 15.16], [8.709, 9.692, 18.053], [3.696, 9.869, 15.917], [4.393, 1.351, 15.736], [5.772, 2.464, 16.406], [4.473, 7.967, 18.228], [0.909, 4.984, 14.768], [8.739, 7.234, 16.224], [6.411, 1.756, 17.985], [9.121, 7.139, 13.958], [0.008, 6.031, 18.18], [5.62, 9.147, 19.035], [0.52, 7.002, 14.619], [4.88, 8.264, 16.476], [0.713, 8.016, 19.444], [9.509, 5.167, 12.954], [3.005, 3.829, 14.484], [9.515, 4.655, 15.784], [1.521, 1.372, 11.174], [10.039, 9.38, 11.883], [7.438, 9.517, 19.601], [0.739, 2.749, 14.715]]}, "structure_after_r2SCAN": {"cell_angstrom": [10.5, 10.5, 29.0], "elements": "O O O O Si O O Si Si Si O O Si O O O O Si Si O O O O O Si Si O Si O O O O O Si Si Si O Si Si Si Si O O O O O O Si O O O O O O O O O O Si Si Si O O Si O O Si O O O Si O O O O O Hf O O Hf O O O O Hf O O O O O O O Hf O Hf O Hf O O Hf O O Hf Hf Hf Hf O Hf Hf O O Hf O O Hf O O O O O O Hf Hf O Hf O O O O O Hf Hf Hf O O Hf O Hf O O Hf O O O O O Sc O Nb Nb Sc O O Sc O O O O O O O O Sc Sc Sc O", "tags": "1011010000011000100100010110010101111111100011011001010111101110100100012111122221221221111122111222111211122112121221212111211212122222122112221111111111111111111111", "positions_angstrom": [[3.678, 7.19, 11.935], [8.428, 9.501, 7.449], [1.245, 2.524, 9.602], [0.678, 0.406, 13.117], [6.46, 1.243, 5.972], [8.561, 7.739, 11.962], [7.334, 5.438, 5.69], [0.918, 10.482, 6.487], [5.293, 10.36, 8.217], [8.407, 6.592, 6.148], [3.147, 2.494, 6.056], [7.529, 5.502, 14.631], [7.117, 7.924, 11.275], [2.041, 4.934, 6.026], [6.105, 4.55, 7.939], [6.341, 0.931, 7.565], [5.158, 10.366, 9.814], [0.314, 2.493, 8.299], [7.405, 8.448, 8.145], [1.935, 10.33, 10.048], [0.814, 1.424, 7.209], [8.409, 8.034, 5.317], [5.873, 8.886, 7.756], [4.595, 5.453, 9.911], [0.693, 5.272, 6.894], [5.186, 10.258, 11.426], [5.545, 1.223, 11.998], [3.574, 0.929, 6.101], [9.287, 2.164, 8.692], [5.276, 2.906, 9.944], [3.861, 0.274, 7.576], [3.768, 9.805, 12.05], [2.281, 0.068, 5.589], [1.438, 9.127, 9.196], [10.35, 1.442, 14.093], [0.073, 4.623, 11.671], [4.217, 4.757, 12.337], [1.011, 6.853, 9.569], [9.138, 1.992, 10.302], [8.346, 5.524, 16.035], [2.966, 8.488, 12.58], [7.872, 6.982, 7.64], [10.147, 10.115, 5.538], [5.003, 0.852, 5.303], [6.315, 9.198, 11.906], [0.083, 8.255, 9.806], [0.218, 3.897, 7.558], [6.238, 2.425, 11.166], [1.369, 8.53, 12.33], [9.927, 5.966, 6.122], [1.153, 6.205, 8.121], [6.2, 6.604, 11.548], [7.592, 0.254, 5.312], [2.966, 8.642, 14.23], [3.555, 4.084, 8.066], [7.574, 1.804, 10.536], [2.37, 7.792, 9.509], [6.704, 3.602, 12.169], [3.039, 3.741, 12.775], [6.264, 4.364, 6.308], [4.678, 6.011, 11.422], [9.92, 0.692, 10.871], [0.472, 5.771, 10.616], [4.898, 4.13, 8.98], [9.732, 3.387, 11.04], [6.743, 2.852, 5.858], [3.355, 4.049, 6.441], [1.489, 4.409, 12.503], [0.94, 9.397, 7.691], [4.732, 4.597, 5.752], [8.635, 9.6, 5.84], [7.443, 8.359, 9.75], [4.673, 9.321, 21.691], [3.164, 9.185, 17.64], [2.106, 0.307, 15.524], [5.705, 6.221, 18.503], [10.418, 3.881, 17.551], [7.442, 0.575, 23.451], [2.144, 9.319, 21.485], [0.902, 2.321, 23.074], [7.441, 7.577, 23.463], [3.525, 2.642, 17.715], [7.441, 4.07, 23.457], [4.998, 4.075, 23.5], [2.482, 2.343, 15.825], [4.998, 7.569, 23.502], [4.677, 2.323, 21.686], [0.835, 0.358, 19.081], [8.346, 0.621, 19.921], [8.694, 4.079, 19.863], [3.346, 4.08, 19.874], [2.995, 2.343, 12.051], [6.146, 2.322, 23.08], [9.92, 9.321, 21.694], [4.524, 4.449, 18.288], [9.619, 8.978, 13.786], [7.642, 2.385, 19.309], [5.0, 0.574, 23.502], [7.393, 5.83, 21.502], [6.145, 9.321, 23.083], [1.583, 4.263, 16.414], [8.003, 4.984, 17.504], [10.12, 0.5, 17.408], [0.896, 5.822, 23.076], [2.194, 2.223, 19.24], [2.187, 9.404, 19.404], [1.07, 2.072, 17.373], [3.558, 7.572, 21.971], [6.141, 5.822, 23.083], [9.129, 2.141, 13.329], [9.102, 2.249, 17.847], [8.806, 7.573, 21.984], [0.972, 3.921, 19.291], [7.391, 9.323, 21.498], [7.401, 5.593, 19.382], [4.675, 5.824, 21.683], [10.254, 4.075, 23.504], [3.212, 6.013, 17.918], [2.195, 7.575, 23.449], [0.495, 8.976, 16.689], [9.922, 5.825, 21.69], [1.78, 5.935, 19.333], [9.879, 7.769, 17.814], [3.311, 0.599, 19.873], [3.561, 4.073, 21.968], [5.341, 4.042, 16.466], [6.158, 3.884, 19.379], [2.148, 2.324, 21.485], [8.421, 7.434, 19.548], [2.195, 4.069, 23.442], [0.9, 9.181, 14.679], [3.563, 0.572, 21.968], [8.809, 4.074, 21.983], [10.255, 0.573, 23.503], [9.924, 2.325, 21.69], [0.9, 9.319, 23.075], [3.348, 7.629, 19.846], [8.812, 0.573, 21.98], [2.195, 0.57, 23.439], [9.942, 0.551, 15.395], [8.02, 3.747, 13.583], [2.145, 5.828, 21.489], [10.252, 7.57, 23.507], [7.397, 2.328, 21.496], [7.193, 2.604, 15.03], [8.792, 9.527, 17.886], [3.812, 9.757, 15.754], [4.48, 1.228, 15.53], [5.858, 2.309, 16.236], [4.571, 7.773, 17.995], [0.988, 4.892, 14.666], [8.814, 7.076, 16.134], [6.467, 1.583, 17.828], [9.186, 7.065, 13.892], [0.13, 5.877, 18.018], [5.698, 8.926, 18.869], [0.584, 6.915, 14.544], [5.021, 8.151, 16.269], [0.824, 7.843, 19.307], [9.604, 5.111, 12.904], [3.078, 3.74, 14.392], [9.594, 4.514, 15.62], [1.547, 1.352, 11.146], [10.079, 9.328, 11.818], [7.513, 9.351, 19.414], [0.818, 2.632, 14.581]]}, "run_times": ["melt and quench of 2 cells with the learned potential PET-MAD, 64 runs (166 atoms): 2,977 to 4,756 s each on 4 vCPUs (AMD EPYC, Intel Xeon).", "r²SCAN relaxation, 128 runs (166 atoms): 106 to 1,069 s each on 16 vCPUs (AMD EPYC, Intel Xeon).", "HSE06 single point, 4 runs (166 atoms): 467 to 502 s each on 16 vCPUs (AMD EPYC)."]}